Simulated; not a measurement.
{"formula": "C12H24N3O12Sm", "space_group": "R3", "property": "orbital make-up of the electronic states", "method": {"name": "r²SCAN+rVV10, with Löwdin's projections of the states", "program": "our DFT code", "known_error": "In our tests on 61 crystals, our DFT code and VASP agreed within 0.05 eV on a centre and 1 point on a share nine times in ten, but another choice of orbitals often changes a share by 10 to 60% of itself, and typically moves a centre by 0.1 eV, or by 0.3 for an early metal's d and 0.7 for a metal's p."}, "notes": ["Our DFT code projects the states on free atoms' orbitals, made orthogonal by Löwdin's method, and our own script averages over energy, so counts and shares are approximate.", "A shell's centre is the mean energy of the middle 80% of its filled states, over all its element's atoms, and its marks are the means around their 10% and 90% points. Its count includes its share of the bonds, so a formally empty shell has one too.", "What a shell has below the lowest energy that is counted, as in the 2s bands of N, O and F, is left out, so its count can be short.", "Energies are from the valence-band top, and states are counted down to −12 eV. A shell may have gaps between its marks, so its centre is a mean and needn't be a level. Weight in a distant band can pull a mark far out, and the centre too.", "The shares of the highest filled and the lowest empty state are means over any states that are degenerate with them. Those within 0.3 eV can differ, since a flatter band nearby can outweigh that state.", "The rest of the states lies in shells that aren't named, such as most elements' outer s, or in no orbital, as between the atoms. Most metals' empty p shells aren't projected on, so their neighbours' counts and shares take in part of that weight.", "The d shell of Sm is wide enough to take in part of the neighbours' states, so its weight in the filled states can be too high.", "The remaining notes are on the crystal's structure and ground state.", "Sm is calculated as trivalent, with its 4f electrons held in the core, so their moment and levels are left out. Its PAW file is pslibrary's, regenerated with an added f projector that was set by agreement with VASP.", "Sm's empty 4f level may really lie below the conduction band, and narrow the gap.", "The gap in r²SCAN+rVV10 is usually too narrow, unless a real 4f level lies inside it."], "values": {"filled_shells": {"N 2p": {"electrons_per_atom": 3.7, "centre_eV": -4.73, "lower_mark_eV": -9.2, "upper_mark_eV": -0.1}, "H 1s": {"electrons_per_atom": 0.6, "centre_eV": -5.12, "lower_mark_eV": -8.8, "upper_mark_eV": -2.7}, "Sm 5d": {"electrons_per_atom": 1.1, "centre_eV": -3.36, "lower_mark_eV": -6.5, "upper_mark_eV": -1.0}, "C 2p": {"electrons_per_atom": 2.4, "centre_eV": -4.76, "lower_mark_eV": -7.7, "upper_mark_eV": -2.2}, "O 2p": {"electrons_per_atom": 4.8, "centre_eV": -2.95, "lower_mark_eV": -7.0, "upper_mark_eV": -0.4}}, "shares_within_0.3_eV_of_the_valence_band_top_percent": {"O 2p": 59, "N 2p": 25, "C 2p": 10, "H 1s": 2, "the rest": 3}, "shares_within_0.3_eV_of_the_conduction_band_bottom_percent": {"C 2p": 50, "O 2p": 27, "H 1s": 10, "Sm 5d": 4, "N 2p": 3, "the rest": 6}, "shares_of_the_highest_filled_state_percent": {"O 2p": 43, "N 2p": 41, "C 2p": 9, "H 1s": 2, "Sm 5d": 1, "the rest": 3}, "shares_of_the_lowest_empty_state_percent": {"C 2p": 49, "O 2p": 26, "H 1s": 12, "N 2p": 4, "Sm 5d": 1, "the rest": 8}}, "structure": {"cell": {"a": 16.011, "c": 5.942}, "sites": [["N", "9b", 0.0707, 0.8157, 0.006], ["H", "9b", 0.0093, 0.1126, -0.0306], ["H", "9b", 0.0283, 0.3966, 0.8397], ["H", "9b", 0.0282, 0.4853, 1.0169], ["H", "9b", 0.0185, 0.7307, 0.7154], ["H", "9b", 0.0435, 0.8261, 0.1511], ["H", "9b", 0.1517, 0.7302, 0.5244], ["H", "9b", 0.1426, 0.4145, 0.2241], ["H", "9b", 0.1877, 0.0591, 0.1385], ["Sm", "3a", 0, 0, 0.3938], ["C", "9b", 0.0139, 0.5016, 0.6591], ["C", "9b", 0.0118, 0.7863, 0.8065], ["C", "9b", 0.0327, 0.8672, 0.6429], ["C", "9b", 0.1126, 0.3372, 0.1998], ["O", "9b", -0.0036, 0.8439, 0.4488], ["O", "9b", 0.0452, 0.1243, 0.7025], ["O", "9b", 0.1169, 0.0206, 0.1202], ["O", "9b", 0.1588, 0.3599, 0.8101]], "relaxed_in": "r²SCAN+rVV10", "starting_structure": "a measured one from the Crystallography Open Database"}, "ground_state": {"method": "r²SCAN+rVV10", "program": "our DFT code", "energy_above_hull_meV_per_atom": 89, "magnetic_order_without_4f_moments": "none"}, "notes_on_the_results": {"notes": ["The remaining notes are on the crystal's structure and ground state.", "Its volume ends 7% smaller than in the measured structure from which it began. The calculation leaves out thermal and zero-point expansion."]}, "run_times": {"this_property": ["Our DFT code, r²SCAN+rVV10 single point with density of states (52 atoms, 5×5×5 k-mesh, 10×10×10 k-mesh for the density of states): 4.8 min on 16 vCPUs (Intel Xeon)."]}}